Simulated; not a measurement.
{"material": "amorphous La₀.₈Ba₀.₂O₁.₄ on SiGe", "family": "amorphous insulators on silicon, germanium and other cubic channels", "design": {"channel": "SiGe", "host": "La", "guest": "Ba", "share": 0.2, "nitrogen": 0}, "what": "one cell of amorphous La₀.₈Ba₀.₂O₁.₄", "formula": "Ba8La32O56", "method": "Quenched from the melt with the learned potential PET-MAD, which also gave the vibrations, and relaxed with its cell in r²SCAN (our DFT code). The gap with vibrations is from one snapshot, so its difference from the gap at rest is noisy. A gap is at Γ. It passes over one filled level for every 20 anions, and up to as many empty ones that are spread over fewer than ten atoms. The optical permittivity is from r²SCAN in VASP.", "check_against_measurements": {"summary": "This method failed its check, against internal photoemission from one group on 12 channels and photoemission from seven groups on silicon. Between channels, a change in the insulator's conduction edge over the channel's valence edge was 0.68 eV off (root mean square), where 0.5 was allowed and predicting no change gives 0.70. A change of insulator was 0.69 eV off for electrons, against 0.64, and 0.87 for holes, against 0.92. Without silica, both were about twice as far off as predicting no change. Against internal photoemission, the conduction edges of insulators other than silica lay 0.5 eV too low on silicon, on average, and 0.5 eV too high on germanium. Barriers for holes were 0.7 eV too high on average, and Al₂O₃'s and HfO₂'s on silicon 0.9 to 2.3 eV too high. Nine of the alloy channels weren't compared, SiGe among them. The channel's gap, which the barrier for electrons subtracts, is unchecked, as are the density, the permittivity and the bonds.", "properties": {}}, "caveats": ["By our own rule, a cell is partly crystallised if its cations' strongest Bragg peak is over half a perfect crystal's. Glassy ones have 0.15 to 0.4 of it, and some lie between.", "The hybrid's gaps of these glasses can miss those of real films by about 2 eV either way. Silica's is 9.9 eV against a measured 8.9 (Afanas'ev and Stesmans, 2000)."], "quench_ps": 13.8, "partly_crystallised": false, "density_g_cm3": 5.419, "optical_permittivity_zz": 3.75, "gap_ev": {"r2scan": 3.029, "hse06": 3.958, "dielectric_dependent_pbe0": 4.825, "dielectric_dependent_pbe0_with_vibrations": 4.707}, "cations": {"Ba": {"anions_around": 5.375, "median_bond_angstrom": 2.685}, "La": {"anions_around": 5.594, "median_bond_angstrom": 2.411}}, "largest_force_left_ev_angstrom": 0.056, "structure_from_learned_potential": {"lattice_angstrom": [[12.522, 0.0, 0.0], [0.0, 12.522, 0.0], [0.0, 0.0, 12.522]], "sites_fractional": [["Ba", 0.5414, 0.8102, 0.601], ["O", 0.4019, 0.6691, 0.7223], ["O", 0.3485, 0.7308, 0.1363], ["La", 0.6817, 0.3007, 0.3513], ["La", 0.4114, 0.0964, 0.7691], ["La", 0.5625, 0.6138, 0.3621], ["La", 0.8966, 0.4979, 0.3263], ["La", 0.898, 0.3117, 0.5601], ["O", 0.7841, 0.9805, 0.5651], ["O", 0.5595, 0.1199, 0.9122], ["O", 0.5397, 0.975, 0.4714], ["La", 0.2643, 0.4881, 0.8115], ["O", 0.9782, 0.5524, 0.1702], ["La", 0.7031, 0.5284, 0.5653], ["O", 0.0435, 0.215, 0.6299], ["La", 0.1505, 0.0475, 0.2952], ["La", 0.1902, 0.2995, 0.5399], ["O", 0.8116, 0.1969, 0.441], ["Ba", 0.1008, 0.7897, 0.4533], ["La", 0.1962, 0.7887, 0.0431], ["O", 0.0179, 0.3905, 0.4287], ["O", 0.561, 0.1579, 0.6818], ["La", 0.3455, 0.7904, 0.3179], ["O", 0.1853, 0.7144, 0.6336], ["La", 0.2897, 0.8053, 0.7527], ["Ba", 0.1658, 0.4812, 0.3143], ["O", 0.1792, 0.4724, 0.6472], ["O", 0.4327, 0.7188, 0.4631], ["La", 0.6388, 0.1201, 0.0842], ["Ba", 0.3994, 0.2741, 0.2745], ["Ba", 0.7459, 0.1243, 0.8118], ["O", 0.6865, 0.1168, 0.2706], ["La", 0.5314, 0.56, 0.8128], ["O", 0.8072, 0.1382, 0.0162], ["Ba", 0.9873, 0.0047, 0.0088], ["La", 0.4998, 0.3016, 0.9202], ["O", 0.5089, 0.6074, 0.9885], ["La", 0.811, 0.4597, 0.817], ["O", 0.3011, 0.8885, 0.9229], ["O", 0.5326, 0.779, 0.2691], ["La", 0.5596, 0.7536, 0.0889], ["O", 0.6786, 0.7038, 0.4932], ["O", 0.787, 0.887, 0.2904], ["O", 0.689, 0.5896, 0.7395], ["O", 0.238, 0.6528, 0.3801], ["La", 0.8206, 0.8095, 0.4694], ["La", 0.02, 0.6121, 0.6619], ["O", 0.9514, 0.0691, 0.8165], ["O", 0.5143, 0.2126, 0.4354], ["O", 0.8808, 0.4903, 0.6192], ["O", 0.7156, 0.4936, 0.3706], ["O", 0.7221, 0.6749, 0.1242], ["La", 0.0329, 0.537, 0.9881], ["O", 0.3335, 0.1941, 0.6226], ["La", 0.3694, 0.0627, 0.4828], ["La", 0.3653, 0.5412, 0.0938], ["O", 0.2574, 0.9313, 0.4043], ["O", 0.6425, 0.418, 0.897], ["O", 0.4988, 0.5163, 0.2184], ["O", 0.1345, 0.39, 0.8942], ["O", 0.9871, 0.111, 0.2048], ["O", 0.256, 0.3919, 0.1655], ["O", 0.3538, 0.4099, 0.9605], ["O", 0.4202, 0.0548, 0.2399], ["O", 0.3406, 0.1612, 0.9468], ["La", 0.5817, 0.9593, 0.291], ["O", 0.2095, 0.6174, 0.95], ["La", 0.0157, 0.2422, 0.8183], ["Ba", 0.672, 0.4715, 0.0992], ["La", 0.3257, 0.5853, 0.5431], ["O", 0.2103, 0.9579, 0.1377], ["La", 0.9143, 0.2624, 0.1016], ["O", 0.5536, 0.2823, 0.1021], ["O", 0.9611, 0.5831, 0.8298], ["O", 0.85, 0.2886, 0.7487], ["La", 0.3749, 0.0094, 0.0608], ["O", 0.0617, 0.1964, 0.9965], ["O", 0.6784, 0.336, 0.5443], ["La", 0.8655, 0.0559, 0.3281], ["O", 0.9056, 0.3972, 0.9703], ["O", 0.8115, 0.353, 0.2255], ["O", 0.4343, 0.4041, 0.7542], ["La", 0.8803, 0.7422, 0.1833], ["O", 0.9522, 0.7751, 0.5959], ["O", 0.514, 0.5165, 0.5366], ["Ba", 0.9783, 0.9982, 0.6287], ["O", 0.5571, 0.9414, 0.0923], ["O", 0.9224, 0.6861, 0.3595], ["La", 0.6576, 0.1117, 0.5344], ["O", 0.3781, 0.9459, 0.6696], ["O", 0.0133, 0.9773, 0.4096], ["La", 0.2217, 0.2835, 0.0202], ["O", 0.0093, 0.7943, 0.0622], ["O", 0.2416, 0.1766, 0.3942], ["La", 0.4821, 0.3335, 0.582], ["O", 0.3174, 0.4094, 0.4596]]}, "structure_after_r2scan": {"lattice_angstrom": [[12.872, 0.095, -0.12], [0.095, 12.188, -0.185], [-0.12, -0.185, 12.583]], "sites_fractional": [["Ba", 0.5431, 0.8114, 0.6062], ["O", 0.3863, 0.6649, 0.7327], ["O", 0.3501, 0.7435, 0.1317], ["La", 0.6734, 0.3019, 0.3467], ["La", 0.4231, 0.1045, 0.7685], ["La", 0.5559, 0.6148, 0.3675], ["La", 0.8902, 0.4917, 0.3167], ["La", 0.9003, 0.3129, 0.5586], ["O", 0.787, 0.9848, 0.5786], ["O", 0.5759, 0.1267, 0.9027], ["O", 0.5458, 0.9751, 0.4783], ["La", 0.2704, 0.4905, 0.815], ["O", 0.9961, 0.4621, 0.1665], ["La", 0.7029, 0.5336, 0.5656], ["O", 0.0479, 0.2216, 0.6277], ["La", 0.1435, 0.0516, 0.3023], ["La", 0.1971, 0.3018, 0.5485], ["O", 0.8079, 0.2, 0.437], ["Ba", 0.0947, 0.7861, 0.4425], ["La", 0.1905, 0.783, 0.0461], ["O", 0.0048, 0.4077, 0.4342], ["O", 0.5622, 0.1666, 0.6791], ["La", 0.3446, 0.8033, 0.317], ["O", 0.1783, 0.7264, 0.6295], ["La", 0.2846, 0.816, 0.7492], ["Ba", 0.1569, 0.4729, 0.313], ["O", 0.1855, 0.4796, 0.6459], ["O", 0.4284, 0.7282, 0.4638], ["La", 0.6504, 0.1166, 0.0759], ["Ba", 0.3974, 0.295, 0.2848], ["Ba", 0.7574, 0.1219, 0.8091], ["O", 0.678, 0.1165, 0.2667], ["La", 0.533, 0.5628, 0.812], ["O", 0.8188, 0.127, 0.018], ["Ba", 0.998, 0.0125, 0.0031], ["La", 0.5085, 0.3055, 0.924], ["O", 0.5066, 0.5992, 0.995], ["La", 0.8123, 0.4664, 0.8137], ["O", 0.2802, 0.8864, 0.9261], ["O", 0.5325, 0.7731, 0.2667], ["La", 0.5568, 0.7539, 0.0891], ["O", 0.6787, 0.7121, 0.4899], ["O", 0.7814, 0.8954, 0.2888], ["O", 0.6833, 0.5999, 0.741], ["O", 0.2372, 0.655, 0.3692], ["La", 0.8178, 0.8174, 0.4674], ["La", 0.0222, 0.6089, 0.6588], ["O", 0.9616, 0.068, 0.8133], ["O", 0.5103, 0.2113, 0.4336], ["O", 0.8745, 0.4939, 0.6267], ["O", 0.7125, 0.4944, 0.3694], ["O", 0.7229, 0.6774, 0.1175], ["La", 0.0362, 0.5372, 0.9905], ["O", 0.3361, 0.1968, 0.6217], ["La", 0.3734, 0.0632, 0.4749], ["La", 0.3633, 0.5414, 0.0988], ["O", 0.2428, 0.9335, 0.4158], ["O", 0.6486, 0.4226, 0.8967], ["O", 0.4914, 0.5014, 0.231], ["O", 0.1456, 0.3825, 0.8838], ["O", 0.9929, 0.1203, 0.204], ["O", 0.2607, 0.3919, 0.1659], ["O", 0.3563, 0.4064, 0.9635], ["O", 0.4048, 0.0103, 0.27], ["O", 0.3533, 0.1493, 0.9586], ["La", 0.581, 0.9597, 0.2965], ["O", 0.2125, 0.6056, 0.9675], ["La", 0.0145, 0.2521, 0.82], ["Ba", 0.664, 0.4698, 0.1038], ["La", 0.3228, 0.5933, 0.5403], ["O", 0.1996, 0.9557, 0.1446], ["La", 0.9271, 0.279, 0.1019], ["O", 0.5624, 0.2808, 0.1011], ["O", 0.9698, 0.5826, 0.8266], ["O", 0.8487, 0.2889, 0.7396], ["La", 0.3647, 0.9961, 0.0706], ["O", 0.0683, 0.1974, 0.994], ["O", 0.6722, 0.3397, 0.5416], ["La", 0.8627, 0.0699, 0.3121], ["O", 0.9169, 0.3889, 0.9495], ["O", 0.8009, 0.3411, 0.221], ["O", 0.4382, 0.4042, 0.759], ["La", 0.8666, 0.7609, 0.1783], ["O", 0.9491, 0.7669, 0.5814], ["O", 0.5156, 0.5286, 0.5499], ["Ba", 0.983, 0.0001, 0.6244], ["O", 0.5478, 0.9476, 0.0929], ["O", 0.9137, 0.6869, 0.3343], ["La", 0.6603, 0.1169, 0.5378], ["O", 0.3904, 0.9464, 0.6797], ["O", 0.9995, 0.9782, 0.4001], ["La", 0.2294, 0.2809, 0.0159], ["O", 0.0142, 0.7345, 0.0688], ["O", 0.2413, 0.1856, 0.3934], ["La", 0.4847, 0.3384, 0.5835], ["O", 0.3231, 0.4119, 0.4638]]}, "run_times": ["r²SCAN and HSE06 on the channel's crystal in our DFT code (8 atoms): 40 s on 16 vCPUs (AMD EPYC).", "melt, quench and vibrations of the glass with PET-MAD, 6 runs (96 atoms): 1,049 to 1,125 s each on 4 vCPUs (Intel Xeon).", "r²SCAN relaxation of the glass in our DFT code, 6 runs (96 atoms): 147 to 1,349 s each on 16 vCPUs (AMD EPYC, Intel Xeon).", "levels of the glass in our DFT code, once with HSE06 and twice with dielectric-dependent PBE0, 6 runs (96 atoms): 417 to 1,288 s each on 16 vCPUs (AMD EPYC, Intel Xeon).", "melt and quench of the insulator on the channel with PET-MAD, 10 runs (212 atoms): 478 to 1,056 s each on 16 vCPUs (AMD EPYC, Intel Xeon).", "r²SCAN relaxation of the stack in our DFT code, 10 runs (212 atoms): 218 to 585 s each on 16 vCPUs (AMD EPYC, Intel Xeon)."]}